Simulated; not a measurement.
{"film": "amorphous Ga–Zn oxide (Ga:Zn = 1:5)", "defect": "one added H", "series": "Added H atoms in amorphous Ga–Zn oxide (Ga:Zn = 1:5), from site to site", "method": "Plane-wave PAW DFT in our DFT code, at the one k-point (¼, ¼, ¼) and at the film's own fixed lattice. r²SCAN found the structures, with the middle of a smooth cutoff at 330 eV in the searches and then at 540 eV. HSE06, DD-PBE0 and HISS are single points at those structures, at 510 eV. DD-PBE0 has 1/ε∞ = 0.288 of exact exchange, by the film's calculated ε∞, and HISS is a double range-separated hybrid. An even number of electrons was relaxed without spin, and then tested for a lower magnetic state in r²SCAN, but in the hybrids only at saddles with a narrow gap. \"HSE06, relaxed\" is no single point, but has each structure converged again in HSE06. At each charge DFT relaxed starting structures about the site, and for a full shell that stayed there a learned potential proposed more. The lowest form at the site was taken, which needn't be the lowest in the cell. Where hops were searched, it then settled, step by step, into any lower minimum that it reaches with its electrons kept, either over less than 0.2 eV or, if that minimum is no hop away, by a way no higher than its lowest hop. Values are for the settled form unless they say otherwise. H was searched throughout one sphere, of radius 3.5 Å about an O, so its forms lie at different places. At +1 it's a hydroxyl. At −1 it was searched as H⁻ on metal, and separately as a hydroxyl beside two electrons that metals trap within 4.2 Å of the H, and a level takes the lower of those in each method unless it says otherwise. That second search mostly began by drawing two metals together as the O between them made way. It had no learned potential, hops or settling, so how fast its form arises is unknown, and charge 0 wasn't started from it. A formation energy has the Fermi level at the conduction edge, counts O from ½O₂ and H from ½H₂ at rest, and has Kumagai and Oba's correction for a charge's images. A level (q/q′) is the Fermi level at which those charges tie. Levels are counted from the same method's conduction edge in the perfect cell, with its atoms at rest, so a negative one is in the gap and a positive one in the band. That edge is at Γ, from a 2×2×2 mesh. Electrons that spread over more than a quarter of the atoms are the band's, and give no value. Atoms' shares and charges, lengths and harmonic wavenumbers are r²SCAN's. A free energy adds the ideal gas and three modes for each atom that comes or goes, and no other change in the film's vibrations or edges. To see whether the glass itself had relaxed, each full shell's form was undone, with any missing O put back in the best of up to 25 holes. A form one hop away wasn't, and may include such a gain. It's the end of one of the lowest few hops, and others may end lower. In, Ga and Zn count as bonded to O within 2.65, 2.35 and 2.5 Å, and to H within 2.45, 2.2 and 2.25. A bond to O is broken or made if it passes that by 0.15 Å on both sides. Coordinates are in Å from the O, the vacant site, the H or the middle of two H.", "film's_making": "The film is modelled by 7 cubic, periodic and stoichiometric cells of 150 atoms, with no surface and no hydrogen of their own. A learned potential cooled each from a melt, at 30 K/ps from 1,900 to 700 K, at no pressure. Most compositions were cooled more slowly, but those like this one then tend to crystallise. 1 more of this film's cells was dropped for beginning to crystallise. r²SCAN relaxed the cells to zero pressure, though a cube keeps a shear stress of about 1 GPa, and aged them: it put a vacancy (neutral, and +2) or a proton at each O, or a hydride beside each metal atom, relaxed, undid that and relaxed again, and kept any form that was over 0.04 eV lower with no O–O or metal–metal bond. A wider search can still find lower ones. A sputtered or ALD film isn't made so, and its structure may differ.", "known_errors": "At 34 sites r²SCAN's search was repeated with twice the effort and another seed. Of their 60 forms, 49 kept their energy within 0.05 eV. Seven came out lower, by up to 0.4 eV (about 30% of r²SCAN's gap), and four higher, by up to 0.75. Forms in five compositions were relaxed again in cells eight times as large, in r²SCAN at the lower cutoff and with no new search. Some bare vacancies then gave their electrons to the band, and fell by 0.4 to 1.5 eV (30% of r²SCAN's gap or more), so the small cell can hold forms that a film wouldn't. They were all three neutral ones whose filled level lay within 0.3 eV of the conduction edge, three of 13 from there to 0.7, and seven of nine at +1 within 0.6, but none of 13 deeper forms. With electrons kept at the defect, 39 levels moved by 0.05 eV (root mean square; 4% of that gap), and 81 formation energies by 0.06, but 20 others, in which more than five atoms move over 0.5 Å, by 0.18 (15%). At the same structures, 16 r²SCAN levels differed in VASP by 0.04 eV, and 40 formation energies by 0.07 (root mean squares; 3 and 5% of the gap). From each method's conduction edge, 29 levels lay on average 0.57 eV higher in r²SCAN than in the RPA with G₀W₀'s edge, and 0.40 higher in HSE06 (19 and 14% of G₀W₀'s gap). DD-PBE0's and HISS's differed from the RPA's by 2 and 5% of it (root mean squares), though their gaps are 17% wider. Those tests were made before the hydroxyl was searched at −1. With about twice the starts its energy stayed within 0.05 eV at 17 of 24 sites, fell at six, by up to 0.3 eV (about 25% of r²SCAN's gap), and rose at one, by 0.4. A site then also starts from the whole cell's other minima, which lowered about one in eight, by a median of 0.3 eV and up to 1.2. Others may be missed by as much. In cells eight times as large, 20 forms with two electrons trapped beside one H were relaxed again too. Five of the nine whose filled level lay over r²SCAN's conduction edge or within 0.3 eV of it gave them to the band, but none of 11 deeper ones. With their electrons kept, their levels moved by 0.05 eV (root mean square; 3% of r²SCAN's gap). With the hydroxyl, 13 r²SCAN levels differed in VASP by 0.02 eV (2% of the gap), and 11 lay on average 0.57 eV over the RPA's, HSE06's 0.36 over, DD-PBE0's 0.04 under and HISS's 0.06 over (19, 12, 1 and 2% of G₀W₀'s gap). The correction for images puts its whole charge at the H, which by a model of two point charges lowers its level by about 0.02 eV.", "lab_check": "We found no measured thermodynamic level or formation energy of this defect in an amorphous film, so those and their trends with composition are unchecked. r²SCAN and HSE06 make H a shallow donor in crystalline ZnO, In₂O₃ and β-Ga₂O₃, as H or muonium is observed to be, while DD-PBE0 and HISS put its (+1/−1) level 0.3 eV under β-Ga₂O₃'s conduction edge. In dense amorphous InGaZnO₄ each method makes the lowest H⁺ stabler than the lowest H⁻ up to the conduction edge, in all eight cells, and in HSE06 no neutral atom was stable at any of 58 sites, as measured carriers and muons imply. A hydroxyl beside two trapped electrons, which was searched after that check, is stabler than the cell's lowest H⁺ at the edge in one of them in DD-PBE0 and HISS, and in none in r²SCAN or HSE06. With no bar set, H⁻'s filled level there (at the 50 or so sites where it stood out from the valence band) was on average 27% shallower in HSE06 than a measured state that grows with H but may be OH's, and 3 to 6% deeper in HISS and DD-PBE0. Five of hydrogen's harmonic wavenumbers in crystalline ZnO and In₂O₃ were 5.3% from measured ones in r²SCAN (root mean square, with the stretches' anharmonicity taken out), which just misses our bar of 5%. HSE06's gap of amorphous InGaZnO₄ is 21% under measured ones, and DD-PBE0's and HISS's are 8 to 9% over.", "cell": {"atoms": "Ga12 Zn60 O78", "side_Å": 12.34, "film's_density_g/cm³": 5.27}, "site": "cell 5, site 117, an O that was chosen at random, apart from its cell's others", "cell's_gap_eV": {"r²SCAN": 1.3, "HSE06": 2.52, "DD-PBE0": 3.59, "HISS": 3.4, "HSE06, relaxed": 2.54}, "calculated_static_permittivity_in_the_correction": 11.1, "charges": [{"charge": "+1", "starting_structures": "50, of which 6 went to another place or bonding", "hydrogen_is": "a hydroxyl", "hydrogen": [{"nearest_O_Å": 0.971, "next_O_Å": 1.92, "between_those_O_Å": 2.75, "nearest_O's_metals": "Zn at 1.97 Å (4 O), Zn at 1.98 Å (4 O), Zn at 2.46 Å (5 O)", "Bader_charge_e": 0.57}], "from_the_chosen_site_Å": 3.19, "film's_change": {"furthest_move": "O by 0.54 Å", "move_over_0.5_Å": "1 O", "bonds_broken": "1 Zn–O", "bonds_made": "1 Zn–O"}, "atoms_within_3.5_Å_xyz": "H 0.00 0.00 0.00; O -0.67 -0.26 -0.65; O 1.67 0.93 0.17; Zn 1.43 0.50 -1.67; Zn -2.19 0.68 0.19; O -1.03 1.41 1.60; Zn -0.21 -2.08 -1.30; Zn 2.12 -0.55 1.35; Zn 0.46 2.40 0.80; O 1.70 -1.64 -1.77; O 0.77 -0.82 2.76; Zn -1.08 -0.07 2.86; O 0.38 -3.15 0.30; Zn 0.10 -2.59 2.09; O 0.44 0.99 -3.19", "H's_wavenumbers_cm⁻¹": [3598, 1002, 667], "formation_energy_eV": {"r²SCAN": -0.43, "HSE06": -0.2, "DD-PBE0": 0.22, "HISS": 0.06, "HSE06, relaxed": -0.19}, "of_which_the_images'_correction_in_r²SCAN_eV": 0.13, "to_add_for_a_free_energy_eV": {"for its H, against 0.05 bar of H₂": {"250 °C": 0.56}}}, {"charge": "0", "searched_without": "any start from the hydroxyl beside trapped electrons, which with one electron may be a form too, and the lowest", "starting_structures": "2, of which 1 gave electrons to the conduction band", "hydrogen_is": "H on metal", "hydrogen": [{"nearest_O_Å": 2.467, "its_metals": "Zn at 1.73 Å (4 O), Zn at 1.80 Å (4 O)", "Bader_charge_e": -0.24}], "from_the_chosen_site_Å": 2.95, "film's_change": {"furthest_move": "Zn by 0.32 Å"}, "formation_energy_eV": {"r²SCAN": 1.66, "HSE06": 2.14, "DD-PBE0": 2.21, "HISS": 2.33, "HSE06, relaxed": 2.09}}, {"charge": "−1", "searched_as": "H⁻ on metal", "starting_structures": "45, of which 2 gave electrons to the conduction band and 5 went to another place or bonding", "hydrogen_is": "H on metal", "hydrogen": [{"nearest_O_Å": 2.674, "its_metals": "Zn at 1.68 Å (4 O), Zn at 1.78 Å (4 O)", "Bader_charge_e": -0.43}], "from_the_chosen_site_Å": 3.06, "film's_change": {"furthest_move": "Zn by 0.40 Å", "bonds_made": "1 Zn–O"}, "atoms_within_3.5_Å_xyz": "H 0.00 0.00 0.00; Zn -0.21 1.12 1.23; Zn -1.49 -0.96 0.13; O -2.22 0.51 1.41; Zn 0.69 1.72 -2.12; O -0.85 -2.27 1.52; O 1.96 1.83 1.01; O -2.15 -0.66 -1.82; O -1.11 2.16 -1.72; O 1.89 -2.05 -1.06; O 0.43 0.26 2.96; O 0.53 -0.12 -3.02; Zn 2.35 0.39 2.23; O -0.66 3.00 1.51; Zn 0.29 -1.68 2.99; Zn 2.23 -0.87 -2.51", "H's_wavenumbers_cm⁻¹": [1343, 1109, 606], "highest_filled_Kohn–Sham_level_with_over_8%_on_H,_where_near_or_over_the_valence_edge_eV": {"r²SCAN": -0.8, "HSE06": -1.85, "DD-PBE0": -2.89, "HISS": -2.62, "HSE06, relaxed": -1.88}, "formation_energy_eV": {"r²SCAN": 0.8, "HSE06": 0.62, "DD-PBE0": 0.16, "HISS": 0.25, "HSE06, relaxed": 0.61}, "of_which_the_images'_correction_in_r²SCAN_eV": 0.14, "to_add_for_a_free_energy_eV": {"for its H, against 0.05 bar of H₂": {"100 °C": 0.3, "250 °C": 0.43}}}, {"charge": "−1", "searched_as": "a hydroxyl beside two trapped electrons", "starting_structures": "88, of which 19 gave electrons to the conduction band, 9 went to another place or bonding and 3 trapped their charge elsewhere in the film", "hydrogen_is": "a hydroxyl", "hydrogen": [{"nearest_O_Å": 0.992, "next_O_Å": 1.59, "between_those_O_Å": 2.54, "nearest_O's_metals": "Zn at 2.01 Å (4 O), Zn at 2.04 Å (4 O), Zn at 2.11 Å (4 O)", "Bader_charge_e": 0.62}], "trapped_electrons": {"of_the_highest_filled_level": "Zn with 3 O has 18% (and gains 0.49 e), Ga with 3 O has 17% (and gains 0.67 e)", "closest_of_those_metals": "Zn–Ga at 2.47 Å, against 3.39 in the perfect film"}, "from_the_chosen_site_Å": 3.08, "film's_change": {"furthest_move": "O by 2.93 Å", "move_over_0.5_Å": "4 O, 3 Zn and 1 Ga", "bonds_broken": "1 Ga–O and 5 Zn–O", "bonds_made": "4 Zn–O"}, "atoms_within_3.5_Å_xyz": "H 0.00 0.00 0.00; O 0.21 -0.88 0.41; O 0.06 1.23 -1.00; Zn 1.44 -1.69 -0.96; Ga 1.61 1.84 -0.14; Zn -0.79 0.03 -2.35; Zn -1.21 -1.80 1.55; Zn 1.60 -0.80 1.99; O 2.53 0.65 0.88; Zn -1.08 2.70 -0.46; O -2.66 -0.01 -1.33; Zn -3.01 0.52 0.47; O -2.31 2.32 1.01; O 0.47 -2.47 2.35; O 0.07 1.98 2.85", "H's_wavenumbers_cm⁻¹": [3109, 1098, 1054], "trapped_electrons'_Kohn–Sham_level_eV": {"r²SCAN": -0.75, "HSE06": -1.51, "DD-PBE0": -2.48, "HISS": -2.09, "HSE06, relaxed": -1.5}, "formation_energy_eV": {"r²SCAN": 0.7, "HSE06": 0.49, "DD-PBE0": 0.07, "HISS": 0.28, "HSE06, relaxed": 0.48}, "of_which_the_images'_correction_in_r²SCAN_eV": 0.1, "relaxed_at_+1,_in_r²SCAN_at_the_lower_cutoff": {"over_the_form_given_at_+1_eV": 1.4, "film's_furthest_atom_from_its_first_place_Å": 2.08}}], "level_(+1/−1)_from_the_conduction_edge_eV": {"r²SCAN": 0.57, "HSE06": 0.35, "DD-PBE0": -0.07, "HISS": 0.1, "HSE06, relaxed": 0.33}, "that_level_with_each_form_at_−1_eV": {"searched as H⁻ on metal": {"r²SCAN": 0.62, "HSE06": 0.41, "DD-PBE0": -0.03, "HISS": 0.1, "HSE06, relaxed": 0.4}, "searched as a hydroxyl beside two trapped electrons": {"r²SCAN": 0.57, "HSE06": 0.35, "DD-PBE0": -0.07, "HISS": 0.11, "HSE06, relaxed": 0.33}}, "stable_charge_at_the_conduction_edge,_before_any_hop": {"r²SCAN": "+1", "HSE06": "+1", "DD-PBE0": "−1", "HISS": "+1", "HSE06, relaxed": "+1"}, "those_methods_agree_on_it": false, "notes": ["In the second form at −1, the film doesn't go back once the defect is undone, but in r²SCAN stays 1.80 eV over where it began."], "note_on_the_runs": "A run of rough relaxations has up to four, with the time of all and the steps of the longest.", "run_times": ["rough r²SCAN relaxations of a search, in our DFT code, 54 runs (150 to 151 atoms): 62 to 1,777 s each on 4 vCPUs (AMD EPYC, Intel Xeon).", "relaxations with a learned potential, and not DFT, 2 runs (151 atoms): 5 to 6 s each on one shared H100.", "r²SCAN relaxation and single point, in our DFT code, 7 runs (150 to 151 atoms): 150 to 438 s each on 8 vCPUs (AMD EPYC, Intel Xeon).", "single points in HSE06, DD-PBE0, HISS, with the search for lower states, in our DFT code, 4 runs (151 atoms): 39 to 143 s each on one H100.", "HSE06 relaxation and single point, in our DFT code, 4 runs (151 atoms): 20 to 53 s each on one H100.", "r²SCAN force constants by finite differences, in our DFT code, 3 runs (151 atoms): 259 to 567 s each on 8 vCPUs (AMD EPYC, Intel Xeon).", "the molecule H₂ in each method, in our DFT code (2 atoms): 46 s on one H200.", "single points in HSE06, DD-PBE0, HISS, with the search for lower states, in our DFT code (150 atoms): 496 s on 16 vCPUs (AMD EPYC).", "HSE06 relaxation and single point, in our DFT code (150 atoms): 290 s on 16 vCPUs (AMD EPYC).", "single points in r²SCAN, HSE06, DD-PBE0, HISS, with the search for lower states, in our DFT code (150 atoms): 4,962 s on 16 vCPUs (Intel Xeon).", "single points in HSE06, with the search for lower states, in our DFT code (150 atoms): 33 s on one H100."]}